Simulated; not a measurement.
{"formula": "Ba2Au3Ga6", "space_group": "P-62m", "property": "plasma frequency and Fermi velocity", "method": {"name": "r²SCAN", "program": "The DFT code and BoltzTraP2 26.3.1", "known_error": "In our tests on 28 metals, its plasma frequencies missed the measured ones by 13% in the median and were mostly too high, most of all in the magnets Fe and FeSn, at 1.7 and 2.6 times the measured."}, "notes": ["BoltzTraP2 interpolated the bands from 450 irreducible k-points. The sums over the Fermi surface are at 300 K, without spin–orbit coupling. The plasma frequency is Drude's, unscreened. All electrons are taken to have one mean free path λ, which isn't calculated. Correlations that make electrons heavier are left out."], "values": {"plasma_frequency_eV": 3.58, "rms_fermi_velocity_1e5_m_per_s": 5.0, "resistivity_times_mean_free_path_1e-16_ohm_m2": 21.0, "lowest_plasma_frequency_eV": 3.17, "highest_plasma_frequency_eV": 4.28, "resistivity_times_mean_free_path_along_best_axis_1e-16_ohm_m2": 12.7, "resistivity_times_mean_free_path_along_worst_axis_1e-16_ohm_m2": 31.3}, "structure": {"cell": {"a": 8.063, "c": 4.483}, "sites": [["Ba", "2c", "1/3", "2/3", 0], ["Au", "3g", 0.3509, 0, 0.5], ["Ga", "3f", 0.184, 0, 0], ["Ga", "3g", 0.6897, 0, 0.5]], "relaxed_in": "r²SCAN", "starting_structure": "a calculated one from the Alexandria database"}, "ground_state": {"method": "r²SCAN", "program": "dft", "energy_above_hull_meV_per_atom": 65, "magnetic_order": "none"}, "notes_on_the_results": {"notes": ["The plasma frequency is 3.17 eV in the ab plane and 4.28 along c, with a root mean square of 3.58. On their own k-mesh, these sums have 0.45 states per eV and atom at the Fermi level.", "The resistivity times λ is 31.3 × 10⁻¹⁶ Ω m² in the ab plane and 12.7 along c, with a harmonic mean of 21.0."]}, "run_times": {"this_property": ["r²SCAN single point with band energies (11 atoms, 225 k-points, bands at 42 k-points): 17 s on 4 vCPUs (AMD EPYC).", "r²SCAN single point with band energies, 6 runs (11 atoms, 225 k-points): from 13 s (bands at 80 k-points) to 44 s (bands at 320 k-points) on 16 vCPUs, summing to 3.1 min.", "BoltzTraP2, band interpolation and Boltzmann transport, 4 runs (11 atoms, 7 bands): from 8 s (42 irreducible k-points) to 11 s (209 irreducible k-points) on 4 vCPUs (Intel Xeon), summing to 36 s.", "Together these used 54 vCPU-minutes."]}}